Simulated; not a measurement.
{"formula": "MnCo3", "space_group": "P4/mmm", "property": "magnetocrystalline anisotropy and orbital moments", "method": {"name": "r²SCAN with spin–orbit coupling, in the projected form, by second variation, summed by tetrahedra, without the spins' canting", "program": "dft", "known_error": "On 20 ferromagnetic metals in our tests, given their measured structures and orders, it had the measured easy direction for 16 and the anisotropy constant within a factor of two for 10, but another order can reverse its sign. r²SCAN has no unique form for spins that can tilt. On 60 random magnets with small cells, in the DFT code but with smearing, older PAW data and coarser k-meshes, the spin–orbit part in its multicollinear form, which we trust less, differed from the projected form's by a median of 21%, and had the other sign for 6."}, "notes": ["These values belong to the calculated collinear order, which may well not be the real one, and another order would have others.", "Spin–orbit coupling is added to the collinear state by second variation. In r²SCAN the spin moments within atomic spheres are Mn 3.36, Co1 2.14, Co2 1.93 μB. The magnetic atoms are taken to be those of Mn, Co1 and Co2.", "The anisotropy field is 2K/M, the magnetic hardness is √(K/μ₀M²), and the bound on the energy product is for a coercivity as large as that field.", "The anisotropy is for 0 K, and includes the dipolar energy. We haven't tested the orbital moments against measurements.", "An element's sites are numbered as they come in the structure.", "The remaining notes are on the crystal's structure and ground state.", "r²SCAN can give a metal moments that are too large, or that the real one lacks, and can choose the wrong order."], "caution": "Some of these results are doubtful; see the notes after them.", "values": {"anisotropy_constant_MJ_per_m3": 0.056, "anisotropy_energy_meV_per_magnetic_atom": 0.004, "easy_axis": "c", "direction_is_clear_of_the_k_point_error": true, "anisotropy_field_T": 0.062, "magnetic_hardness_parameter": 0.12, "bound_on_the_energy_product_kJ_per_m3": 109, "spin_magnetisation_T": 2.28, "orbital_moments_μB": {"spins along c": {"Mn": 0.016, "Co1": 0.074, "Co2": 0.066}, "spins along a": {"Mn": 0.015, "Co1": 0.076, "Co2": 0.067}}}, "measured": ["Measured on Co0.75Mn0.25 (alloy, Fm-3m): saturation moment per atom 0.5 μB (magnetisation)."], "structure": {"cell": {"a": 4.021, "c": 2.849}, "sites": [["Mn", "1a", 0, 0, 0], ["Co", "1c", 0.5, 0.5, 0], ["Co", "2e", 0, 0.5, 0.5]], "relaxed_in": "r²SCAN", "starting_structure": "a calculated one from the Alexandria database"}, "ground_state": {"method": "r²SCAN", "program": "dft", "energy_above_hull_meV_per_atom": 0, "magnetic_order": "ferromagnetic"}, "notes_on_the_results": {"notes": ["The easy axis is c. Spins at right angles to it, along a, cost 0.0040 meV per magnetic atom more, so K = 0.056 MJ/m³, to within about 0.012 from the k-points and how they are summed.", "In meV per magnetic atom, the energy along a less that along c is made of +0.0029 from spin–orbit coupling in second variation with smearing, −0.0013 from removing the smearing and +0.0024 from the dipolar fields between the atoms (without a sample's shape). Half the change in each element's spin–orbit energy is Mn +0.0126, Co −0.0090. That splits what two elements cause together equally between them, and would add up to the first part if second order were exact.", "Orbital moments are means over a site's atoms, projected on orthogonalised (Löwdin) atomic orbitals, in second variation, and positive where parallel to the atom's spin.", "The elements' parts nearly cancel, so second variation may be far off a self-consistent result.", "The dipolar part is summed over the spin density of the run without spin–orbit coupling. It leaves out each atom's field on itself, taking an atom to be all the points that lie nearest to it. With touching spheres as the atoms, it would be +0.0025 meV per magnetic atom, in place of +0.0024.", "In its projected form, r²SCAN sees the spin density only along the direction that is being tested, so a tilt of the spins away from that direction has no exchange field. Symmetry lets the spins cant when they lie along some of these directions. The projected form leaves out the energy of that canting, which can exceed the whole anisotropy, and reverse its sign.", "The finest k-mesh has 8,424 points. The directions' energies are summed on it by tetrahedra, which have no smearing but converge more slowly with the k-mesh. The density, the spin and orbital moments and the elements' shares have a Gaussian smearing of 0.1 eV. The PAW data and the cutoff, of 561 eV, are the defaults of the DFT code.", "The remaining notes are on the crystal's structure and ground state.", "The crystal's relaxation began in space group Pmm2 with 4 atoms in the primitive cell, and ended within 0.03 Å of the higher symmetry of space group P4/mmm."]}, "run_times": {"this_property": ["r²SCAN single point (4 atoms, 1,053 k-points, spin-polarised): 13 s on 4 vCPUs (Intel Xeon).", "NumPy and SciPy, dipolar sum over the spin density: 2 s on 4 vCPUs (Intel Xeon).", "r²SCAN single point with force-theorem magnetic anisotropy, continued from the converged state (4 atoms, 1,053 k-points, 8,424-point k-mesh for the non-self-consistent bands, spin-polarised): 2.0 min on 4 vCPUs (Intel Xeon).", "Together these used 9.0 vCPU-minutes."]}}